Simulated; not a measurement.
{"formula": "Ag5NiBr8", "space_group": "Immm", "property": "orbital make-up of the electronic states", "method": {"name": "r²SCAN+U+rVV10 (U = 2.4 eV on Ni), with Löwdin's projections of the states", "program": "our DFT code", "known_error": "In our tests on eleven compounds of Cr to Ni, VASP's U, which acts on other orbitals than our DFT code's, gave the d states 1 to 9 points more of the valence edge, in one made the lowest empty state another band's, and moved the d states' centre up by up to 0.4 eV and the anion's p down by up to 0.6 in the five where those were compared, while another choice of orbitals often changes a share by 10 to 60% of itself."}, "notes": ["Our DFT code projects the states on free atoms' orbitals, made orthogonal by Löwdin's method, and our own script averages over energy, so counts and shares are approximate.", "A shell's centre is the mean energy of the middle 80% of its filled states, over all its element's atoms, and its marks are the means around their 10% and 90% points. Its count includes its share of the bonds, so a formally empty shell has one too.", "Energies are from the Fermi level, and states are counted down to −12 eV, or −17 for Br 4p. A shell may have gaps between its marks, so its centre is a mean and needn't be a level. Weight in a distant band can pull a mark far out, and the centre too.", "The U lowers the filled states of the shell that it acts on and raises the empty ones, so these figures depend on its size.", "Densities of states are of both spins, and are converged to about 5%, except beside narrow peaks and in dips. Those at the Fermi level are averaged over about 0.1 eV, so beside a steep edge they take in its tail.", "The rest of the states lies in shells that aren't named, such as most elements' outer s, or in no orbital, as between the atoms. Most metals' empty p shells aren't projected on, so their neighbours' counts and shares take in part of that weight.", "These states are calculated without spin–orbit coupling, which would split Br 4p.", "The remaining notes are on the crystal's structure and ground state.", "r²SCAN+U+rVV10 can choose the wrong magnetic order, or give one to a crystal that really has none.", "With a U, an order of the d orbitals can distort a crystal far more than it really does."], "caution": "The crystal's structure or ground state is in some doubt; see the notes after the results.", "structure": {"cell": {"a": 8.011, "b": 8.058, "c": 10.845}, "sites": [["Ag", "2a", 0, 0, 0], ["Ag", "8k", 0.25, 0.25, 0.25], ["Ni", "2d", 0.5, 0, 0.5], ["Br", "4i", 0, 0, 0.2561], ["Br", "4j", 0.5, 0, 0.2601], ["Br", "8n", 0.2307, 0.275, 0]], "relaxed_in": "r²SCAN+U+rVV10 (U = 2.4 eV on Ni)", "starting_structure": "a calculated one from the Alexandria database"}, "values": {"filled_shells": {"Ag 4d": {"electrons_per_atom": 9.9, "centre_eV": -2.79, "lower_mark_eV": -4.2, "upper_mark_eV": -1.2}, "Ni 3d": {"electrons_per_atom": 8.3, "centre_eV": -4.38, "lower_mark_eV": -6.0, "upper_mark_eV": -2.8}, "Br 4p": {"electrons_per_atom": 5.5, "centre_eV": -2.88, "lower_mark_eV": -4.8, "upper_mark_eV": -0.7}}, "states_at_the_fermi_level_per_eV_per_atom": 0.39, "mean_states_per_eV_per_atom_in_ranges_from_the_fermi_level": {"−1.5 to 0 eV": 0.77, "−0.3 to 0 eV": 0.86, "0 to 0.3 eV": 0.23, "0 to 1.5 eV": 0.048}, "shares_at_the_fermi_level_percent": {"Br 4p": 62, "Ag 4d": 37, "the rest": 1}, "states_at_the_fermi_level_per_eV_per_atom_of_its_element": {"Ag 4d": 0.4, "Ni 3d": 0.011, "Br 4p": 0.42}}, "ground_state": {"method": "r²SCAN+U+rVV10", "program": "our DFT code", "energy_above_hull_meV_per_atom": 16, "magnetic_order": "antiferromagnetic", "kind_of_order_is_decided_in_this_method": false}, "notes_on_the_results": {"notes": ["Within 1.5 eV of the Fermi level the density of states, per eV and atom and averaged over about 0.1 eV, is highest (1.17) at the lower end of that range. Unaveraged, it is under 0.002, as in a gap or a very light band, from about +0.38 to +1.63 eV.", "The remaining notes are on the crystal's structure and ground state.", "The crystal's relaxation began in space group I-4m2 with 14 atoms in the primitive cell, and didn't keep that symmetry.", "The magnetic order is undecided, since the lowest states are too close to rank with confidence.", "The electrons with a U may settle in several states, and this is the lowest that a search found in this cell.", "The ground state's Fermi level lies about 0.4 eV below a gap of about 1.3 eV, with 2 holes between them for every 28 atoms.", "The crystal comes out as a metal with its U, which suits insulators: a U favours moments, and an order of charges or orbitals that would open a gap can be missed."]}, "run_times": {"this_property": ["Our DFT code, r²SCAN+U+rVV10 single point with density of states (28 atoms, 100 k-points, 384-point k-mesh for the density of states, spin-polarised): 6.6 min on 16 vCPUs (Intel Xeon)."]}}